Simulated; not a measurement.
{"formula": "Y2Mg", "space_group": "Cmcm", "property": "surface energy and work function", "of": {"face": "(0 2 1)", "termination": "Mg, with Y at 0.43 Å beneath it as cut"}, "method": {"name": "r²SCAN on a slab", "program": "dft", "known_error": "In our r²SCAN tests, work functions were 0.2 eV too low on average and up to 0.7 (37 faces of 16 crystals), and five elements' mean surface energies within 21% of measurement; compounds' are untested."}, "notes": ["The surface stress is rough: in our test on one face of a metal, it went from 0.8 to 1.9 N/m with the mesh and the thickness.", "The cut breaks 20.9 Y–Mg (3.30 to 3.34 Å), 10.4 Y–Y (3.41 to 3.63 Å) and 2.6 Mg–Mg (3.62 Å) bonds per nm², for the two new faces together.", "The slab is bare and stoichiometric. A learned potential (PET-OMat) chose its cut and starting positions, from which r²SCAN relaxed it. A reconstruction may have been missed, and no other thickness was tried."], "caution": "The crystal's structure or ground state is in some doubt; see the notes after the results.", "values": {"surface_energy_J_per_m2": 1.04, "work_function_eV": 3.11, "tensile_surface_stress_averaged_over_directions_N_per_m": 1.2, "outer_atoms_move_out_from_slab_middle_A": {"Mg": -0.02}}, "structure": {"cell": {"a": 3.767, "b": 17.163, "c": 5.47}, "sites": [["Y", "4c", 0, 0.0881, 0.25], ["Y", "4c", 0, 0.7726, 0.25], ["Mg", "4c", 0, 0.4308, 0.25]], "relaxed_in": "r²SCAN", "starting_structure": "a calculated one from the Alexandria database", "slab": {"atoms": 18, "thickness_A": 13.8, "surface_cell": {"a": 3.77, "b": 10.35, "gamma": 100.5}}}, "ground_state": {"method": "r²SCAN", "program": "dft", "energy_above_hull_meV_per_atom": 8, "magnetic_order": "none"}, "notes_on_the_results": {"notes": ["The remaining notes are on the crystal's structure and ground state.", "Only estimates put some other structures of this formula higher, so one may still be lower. They rest on stored DFT results in the DFT code's r²SCAN."]}, "run_times": {"this_property": ["The learned potential PET-OMat, first guess at the structure, which DFT may not use (6 atoms): 5 s on 4 vCPUs (AMD EPYC).", "The learned potential PET-OMat, screening and relaxations of candidate slabs, 3 runs (at most 112 atoms): from 44 s (1 face) to 2.6 min (14 faces) on 16 vCPUs (AMD EPYC), summing to 4.3 min.", "r²SCAN relaxation in a fixed cell, 3 runs (cell with vacuum): from 19 s (12 atoms, 70 k-points, 4 steps) to 52 s (18 atoms, 50 k-points, 6 steps) on 16 vCPUs, summing to 91 s.", "r²SCAN single point, 6 runs: from 18 s (6 atoms, 1,260 k-points) to 49 s (18 atoms, 90 k-points, cell with vacuum) on 16 vCPUs (Intel Xeon), summing to 3.4 min.", "Together these used 2.5 vCPU-hours.", "These runs were for 3 cuts of its faces together."]}}